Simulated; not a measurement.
{"formula": "RbSmS2", "space_group": "R-3m", "property": "relaxed structure and formation energy", "method": {"name": "r²SCAN+rVV10", "program": "our DFT code", "known_error": "On compounds with a large volume per atom in our tests, it missed measured formation enthalpies by 0.06 eV per atom and volumes by 1.7% on average. Its competing phases and elements may have used one too. Put on one zero, their energies agreed within 0.13 meV per atom in nine of ten, but about one magnetic run in fifty ended in another state."}, "notes": ["A learned potential took the relaxation's first steps, and DFT finished it. No distortion of lower symmetry was looked for, except any that an order of spins or orbitals brings, so the crystal may be unstable against one.", "The hull is built from a list of measured and predicted phases of these elements, in the same method. Most of those were relaxed by a learned potential and then loosely by DFT, which in a few left the potential's cell as it was.", "The formation energy is relative to bcc Rb, rhombohedral Sm and orthorhombic S₈.", "Our list of phases has no other structure of this formula, so none was compared.", "Sm is calculated as trivalent, with its 4f electrons held in the core, so their moment and levels are left out. Its PAW file is pslibrary's, regenerated with an added f projector that was set by agreement with VASP.", "Holding 4f in the core leaves false steps in formation energy from one lanthanide to the next. The energy above the hull mostly cancels these steps. A frozen 4f shell overstates the lanthanides' contraction. In our r²SCAN tests against measured cells, insulators' volumes were typically 2% too large with Pr or Nd and 1 to 2% too small with Dy to Tm, against 0.5% too large with Y, La or Lu. Sm's empty 4f level may really lie below the conduction band, and narrow the gap.", "The gap in r²SCAN+rVV10 is usually too narrow, unless a real 4f level lies inside it."], "values": {"formation_energy_eV_per_atom": -2.156, "energy_above_hull_meV_per_atom": 0, "band_gap_eV": 2.54, "gap_is_direct": false, "least_direct_gap_eV": 3.06, "density_g_per_cm3": 4.42, "volume_Å3_per_atom": 28.17, "magnetic_order_without_4f_moments": "none", "dimensions_of_bonding": 3, "is_polar": false, "nearest_neighbours_Å": {"Sm–S": 2.82, "Rb–S": 3.32}, "neighbours": {"Rb": "6 S at 3.32 Å [RbS₆ octahedron, angles 77 to 103°]", "Sm": "6 S at 2.82 Å [SmS₆ octahedron, angles 86 to 94°]", "S": "3 Sm at 2.82 Å and 3 Rb at 3.32 Å"}, "lowest_mixture_of_other_formulas": [{"formula": "Sm2S3", "space_group": "Pnma", "share_of_atoms": 0.625, "formation_energy_eV_per_atom": -2.435, "structure_is_from": "the Materials Project"}, {"formula": "Rb2S", "space_group": "Fm-3m", "share_of_atoms": 0.375, "formation_energy_eV_per_atom": -1.227, "structure_is_from": "the Materials Project"}], "energy_above_that_mixture_meV_per_atom": -173}, "measured": ["Measured at 293 K: a = 4.143 Å and c = 22.880 Å (European Journal of Solid State and Inorganic Chemistry 33, 213, 1996; COD 4030794). The relaxed volume is 0.6% smaller. In the measured cell, the relaxed fractional coordinates put every atom within 0.02 Å of its measured place.", "Measured: volume 28.34 Å³/atom (293 K, diffraction)."], "structure": {"cell": {"a": 4.132, "c": 22.868}, "sites": [["Rb", "3a", 0, 0, 0], ["Sm", "3b", 0, 0, 0.5], ["S", "6c", 0, 0, 0.2326]], "relaxed_in": "r²SCAN+rVV10", "before_relaxation": {"source": "a measured one from the Crystallography Open Database", "space_group": "R-3m", "cell": {"a": 4.143, "c": 22.88}, "sites": [["Rb", "3a", 0, 0, 0], ["Sm", "3b", 0, 0, 0.5], ["S", "6c", 0, 0, 0.2321]]}}, "notes_on_the_results": {"notes": ["Through its 6 S, Sm shares edges with 6 Sm. That count leaves out Rb.", "The relaxed crystal is itself among the listed phases, one from the Materials Project, and the Materials Project or the COD lists a sample in its space group.", "No moments survive from a start with parallel spins.", "The band gap is indirect, from Γ to the zone-boundary point k = (0, 0.5, 1). The least direct gap lies at the zone-boundary point k = (0, 0.5, 1). Here k is in the reciprocal axes of the conventional cell."]}, "run_times": {"relaxation_and_ground_state": ["Our DFT code, r²SCAN+rVV10 single point, 2 runs (4 atoms): 6 s (392 k-points) and 7 s (100 k-points, spin-polarised) on 4 vCPUs (AMD EPYC).", "Our DFT code, r²SCAN+rVV10 relaxation (4 atoms, 100 k-points, 4 steps): 8 s on 4 vCPUs (AMD EPYC).", "Our DFT code, r²SCAN+rVV10 single point with band energies, 2 runs (4 atoms, 100 k-points): 4 s (bands at 8 k-points) and 6 s (bands at 68 k-points) on 4 vCPUs (AMD EPYC).", "Together these used 2.1 vCPU-minutes."]}}